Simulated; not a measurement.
{"step": "Al(CH3)Cl2* → AlCl2* + CH3*", "face": "Rh(111)", "about": "Part of a network of reactions for the thermal atomic layer deposition of Rh on itself. The slab was cut from the crystal at rev-vdW-DF2's lattice (a = 3.811 Å), and is 6.6 Å thick, with its lowest 50% of atoms held. In rev-vdW-DF2's tests of this slab with Cl, CO and an adatom, a finer k-mesh than the energies' moved an energy of adsorption by up to 0.01 eV (0.6%), a wider cell (where the site was the same) by 0.04 eV (2.1%), and more held layers by 0.06 eV (3.0%), where the percentages are of those energies' mean size. The clean slab has no moment in rev-vdW-DF2, but r²SCAN+rVV10 has a magnetic state that is 3 meV an atom lower, which isn't used.", "method": "Plane-wave PAW DFT in our DFT code. rev-vdW-DF2 made the structures and vibrations, from starts that learned potentials proposed, and r²SCAN+rVV10, optB88-vdW and RPBE are single points on those structures. optB88-vdW is close kin to rev-vdW-DF2, so their agreement shows little, and RPBE has no dispersion, so it binds large fragments too weakly. A star marks what is adsorbed. Each fragment is alone in its cell on a clean face, where a film that grows is crowded and rough. Energies are electronic, with no zero-point energy unless they say so. The slab is Rh64, with its lowest 32 atoms held, in a cell of 1.01 nm² by 22.5 Å, with a dipole correction. Its k-mesh is 2×2 shifted for structures and 3×3 shifted for energies, which are extrapolated from a Gaussian smearing of 0.2 eV. Each energy had a search for lower electronic states. rev-vdW-DF2's also tested for a magnet, and the other methods have spin only where it found one. Wavenumbers are with the slab held still, so by the reduced mass the stretch of a bond to one of its atoms is too low, by up to about half where that atom is much the lighter. Reactants and products are each at their lowest found, and apart, from runs that aren't among those timed here. Free molecules and solids were relaxed in rev-vdW-DF2 too, in cells and meshes of their own, and each method has one cutoff for them and the slab. Atoms count as bonded within 1.22 times the sum of their covalent radii plus 0.1 Å, and hollows of different stacking aren't told apart.", "search": "The learned potential PET-MAD began 18 scans and 40 guesses with the bonds half made, and refined the lowest, which it also tried at 24 other places. Another learned potential climbed from 32 copies of the lowest tops. DFT tried 3 of the lowest paths, and a lower one may exist. Moves between sites and conformers are taken to be faster than the step. One calculator jumped between all these structures, which is the likely cause of any warning on its trajectory's energy.", "known_errors": ["Against 15 barriers of small molecules on Ru, Rh, Ir and NiAl, derived from measurements (three are those of functionals that match molecular beams, one of them RPBE), the mean absolute error was 0.41 eV (46% of the mean size) in rev-vdW-DF2, 0.50 (55%) in r²SCAN+rVV10, 0.35 (39%) in optB88-vdW and 0.16 (18%) in RPBE. On average rev-vdW-DF2 put the 7 from the gas 0.56 eV (77%) too low, the 5 splittings on the surface 0.29 eV (31%) too low and the 3 recombinations 0.28 eV (22%) too high. In rev-vdW-DF2, 29 differences between them of over 0.2 eV (0.87 on average) were 58% off, and 86% had the right sign. So rev-vdW-DF2 missed our pass mark (0.2 eV and 25%, with differences under 50% off and 85% right in sign). RPBE met it. Trends between faces are barely tested. No measured case had a halogen, a precursor or a large ligand, or was on Mo or a silicide.", "In all 26 whole reactions that were checked against tabulated enthalpies (of metal halides, carbonyls and RuO₄), all four methods put the way from the gaseous precursor to the film too far uphill, by a mean 1.6 to 1.9 eV a molecule (47% to 57% of the mean size). Their spread doesn't show this error, and how it's shared among the steps is unknown.", "A random 162 steps were searched again on PET-MAD alone, about three times as hard and from another seed. In rev-vdW-DF2 its top was over 0.1 eV lower (about 14% of a typical barrier) in 24, and that much higher in 11. Only 10 of the lower ones were converged saddles that lead to the products, and those were at most 0.5 eV lower.", "As a test of the program alone, VASP made r²SCAN+rVV10 single points on the same structures for 1099 steps of smaller fragments without spin. Its barriers differed from our DFT code's by a mean 0.004 eV (0.6% of their mean size), and by at most 0.03."], "outcome": "The top is a saddle that was converged on DFT's forces, with a negative curvature along its mode. DFT relaxations from its two sides gave the structures before and after it. Those could stop at 0.05 eV/Å, so either may be a shelf and no true minimum.", "top_above_the_reactants_eV": {"rev-vdW-DF2": 0.07, "r²SCAN+rVV10": 0.02, "optB88-vdW": 0.11, "RPBE": 0.13, "range": "0.11 eV, of values near zero (0.09 eV without RPBE)"}, "top_above_the_free_molecule_eV": {"rev-vdW-DF2": -1.99, "r²SCAN+rVV10": -2.42, "optB88-vdW": -1.95, "RPBE": -0.71, "range": "1.71 eV, 97% of their mean size (0.47 eV without RPBE)", "signs": "agree"}, "reaction_energy_eV": {"rev-vdW-DF2": -0.13, "r²SCAN+rVV10": -0.17, "optB88-vdW": -0.01, "RPBE": 0.01, "range": "0.18 eV, of values near zero (0.16 eV without RPBE)", "signs": "too near zero to tell"}, "rates": {"about": "By transition-state theory, at kT/h over the highest in free energy of the top and the two sides, with no tunnelling, diffusion or count of equivalent paths. Where two fragments meet, a constant is per site, and is to be multiplied by both coverages. The adsorbate's atoms vibrate harmonically on a rigid slab, with imaginary modes and those under 50 cm⁻¹ raised to that, which understates the entropy of what is loosely bound.", "°C": [200, 300, 400], "forward": {"rev-vdW-DF2_zero_point_change_to_the_top_eV": -0.02, "rev-vdW-DF2_prefactor_over_the_top_at_300_°C_per_s": "5.6e+11", "log10_rate_constant_per_s": {"rev-vdW-DF2": [11.2, 11.3, 11.4], "r²SCAN+rVV10": [11.7, 11.7, 11.7], "optB88-vdW": [10.8, 10.9, 11.0], "RPBE": [10.6, 10.8, 10.9], "range": [1.1, 0.9, 0.8], "range_without_RPBE": [0.9, 0.8, 0.7]}}, "backward": {"rev-vdW-DF2_zero_point_change_to_the_top_eV": 0.05, "rev-vdW-DF2_prefactor_over_the_top_at_300_°C_per_s": "1.8e+12", "log10_rate_constant_per_s": {"rev-vdW-DF2": [9.6, 10.0, 10.4], "r²SCAN+rVV10": [9.7, 10.1, 10.4], "optB88-vdW": [10.5, 10.8, 11.0], "RPBE": [10.4, 10.8, 11.0], "range": [0.9, 0.8, 0.6], "range_without_RPBE": [0.9, 0.8, 0.6]}}, "from_the_gas": {"about": "Of an ideal gas that is trapped at every collision, and then either leaves or takes this step, on 15 sites a nm².", "collisions_per_site_and_s_at_10_Pa": [7600.0, 6900.0, 6400.0], "log10_chance_per_collision": {"rev-vdW-DF2": [0.0, 0.0, 0.0], "r²SCAN+rVV10": [0.0, 0.0, 0.0], "optB88-vdW": [0.0, 0.0, 0.0], "RPBE": [0.0, -0.1, -0.4], "range": [0.0, 0.1, 0.4], "range_without_RPBE": [0.0, 0.0, 0.0]}}}, "in_rev-vdW-DF2": {"apart": {"Al(CH3)Cl2*": "Al to 3 Rh; Cl to 1 Rh (×2)", "AlCl2*": "Al to 3 Rh; Cl to 1 Rh", "CH3*": "C to 3 Rh"}, "along_the_path": {"before": {"eV_against_the_top_on_the_structures_mesh": 0.0, "parting_Al1–C2_Å": 2.28, "bonded": "Al to 3 Rh; C to 1 Rh; Cl to 1 Rh"}, "top": {"eV_against_the_top_on_the_structures_mesh": 0.0, "parting_Al1–C2_Å": 2.37, "bonded": "Al to 3 Rh; C to 1 Rh; Cl to 1 Rh"}, "after": {"eV_against_the_top_on_the_structures_mesh": -0.09, "parting_Al1–C2_Å": 2.89, "bonded": "Al to 3 Rh; C to 2 Rh; H to 1 Rh; Cl to 1 Rh"}}, "at_the_top": {"bonds_to_the_slab_Å": {"Al1–Rh(s)": [2.45, 2.46, 2.86], "C2–Rh(s)": [2.15], "Cl6–Rh(s)": [2.47]}, "own_bonds_Å": {"Al1–C2": 2.37, "C2–H3": 1.1, "C2–H4": 1.11, "C2–H5": 1.12, "Al1–Cl6": 2.26, "Al1–Cl7": 2.12}, "bader_charge_e": 0.47, "bader_charges_e": {"Al1": 2.19, "C2": -0.35, "H3": 0.04, "H4": 0.0, "H5": 0.02, "Cl6": -0.65, "Cl7": -0.79}, "work_function_eV": {"clean": 5.43, "with_it": 5.58}, "d_band_centre_of_the_bonded_atoms_when_clean_eV": -1.77, "largest_move_of_a_slab_atom_Å": 0.2, "wavenumbers_cm-1": "32i 38 69 87 132 150 166 175 206 234 354 408 521 645 716 1208 1348 1380 2743 2848 3001", "structure_Å": "Al1 0.00 0.00 2.08; C2 -0.78 -2.23 2.20; H3 0.11 -2.72 2.61; H4 -1.23 -1.59 2.99; H5 -1.58 -3.01 2.09; Cl6 -1.93 1.08 2.56; Cl7 1.26 -0.02 3.79; Rh(s) -1.85 0.91 0.10; Rh(s) -0.48 -1.50 0.19; Rh(s) 0.90 0.91 -0.01"}}, "notes": ["No barrier was sought between the gas and its adsorbed state."], "run_times": ["a search for a fragment's poses with the learned potential PET-MAD (71 atoms): 505 s on 16 vCPUs (AMD EPYC).", "a search for a step's saddles with the learned potential PET-MAD (71 atoms): 958 s on 16 vCPUs (AMD EPYC).", "rev-vdW-DF2 search for a saddle and its ends in our DFT code, with the learned potential PET-MAD choosing the steps (71 atoms): 1,092 s on 16 vCPUs (Intel Xeon).", "rev-vdW-DF2 relaxation of a slab in our DFT code (64 atoms): 27 s on 16 vCPUs (AMD EPYC).", "rev-vdW-DF2 single point on a slab in our DFT code, with a search for lower electronic states, 3 runs (64 to 71 atoms): 21 to 388 s each on 16 vCPUs (AMD EPYC, Intel Xeon).", "r²SCAN+rVV10 single point on a slab in our DFT code, with a search for lower electronic states, 2 runs (64 to 71 atoms): 103 to 154 s each on 16 vCPUs (AMD EPYC).", "optB88-vdW single point on a slab in our DFT code, with a search for lower electronic states, 2 runs (64 to 71 atoms): 43 to 123 s each on 16 vCPUs (AMD EPYC, Intel Xeon).", "RPBE single point on a slab in our DFT code, with a search for lower electronic states, 2 runs (64 to 71 atoms): 26 to 63 s each on 16 vCPUs (AMD EPYC, Intel Xeon).", "searches for saddles and their ends with a learned potential, and not DFT (71 atoms): 27 s on one shared H100.", "rev-vdW-DF2 force constants of an adsorbate by finite differences in our DFT code, 2 runs (71 atoms): 215 to 365 s each on 16 vCPUs (AMD EPYC, Intel Xeon)."]}